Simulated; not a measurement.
{"formula": "Ga2Cr4O9", "space_group": "P-3c1", "property": "refractive index and optical absorption", "method": {"name": "r²SCAN+U by independent particles, moved to HSE06's gap, without excitons, local fields, phonons or spin–orbit coupling", "program": "dft", "known_error": "We have no test on magnets, and in our tests on 54 other crystals with direct gaps over 1.2 eV, it missed the refractive index measured below the gap by 3% on average."}, "notes": ["In a magnet one shift for all transitions is crude, and those within an ion's own shell, which colour many such crystals, are missing.", "The onsets share the error of HSE06's gap. In our tests on 44 magnetic insulators of 3d metals, HSE06 missed the measured gap, mostly an edge of absorption, by 0.7 eV on average, and was usually too wide.", "The remaining notes are on the crystal's structure and ground state.", "In our tests on oxides, the gap in r²SCAN with a U missed measured ones by 0.5 eV on average, and was about as often too wide as too narrow.", "r²SCAN+U can choose the wrong magnetic order, or give one to a crystal that really has none."], "structure": {"cell": {"a": 4.985, "c": 13.543}, "sites": [["Ga", "4c", 0, 0, 0.1478], ["Cr", "4d", "1/3", "2/3", 0.0139], ["Cr", "4d", "1/3", "2/3", 0.3167], ["O", "6f", 0.3031, 0, 0.25], ["O", "12g", 0.0284, 0.3601, 0.9165]], "relaxed_in": "r²SCAN+U (U = 1 eV on Cr)", "starting_structure": "a calculated one from the Alexandria database"}, "values": {"refractive_index_at_long_wavelengths": 2.13, "electronic_permittivity": 4.52, "refractive_index_at_589_nm": 2.18, "birefringence_at_long_wavelengths": 0.001, "birefringence_at_589_nm": 0.003, "abbe_number": 31, "onset_of_direct_absorption_at_1_per_μm_eV": 4.35, "onset_above_band_gap_eV": 0.01, "onset_of_direct_absorption_at_10_per_μm_eV": 4.79, "direct_absorption_at_589_nm_per_μm": 0, "efficiency_of_an_ideal_solar_cell_0.5_μm_thick_by_direct_absorption_percent": 0.0}, "ground_state": {"method": "r²SCAN+U", "program": "dft", "energy_above_hull_meV_per_atom": 17, "magnetic_order": "antiferromagnetic"}, "notes_on_the_results": {"notes": ["Every transition is moved up by 1.51 eV, which makes the least direct gap 4.34 eV, as in HSE06. That is also its band gap.", "The transition across r²SCAN+U's least direct gap, at K, is weak: its Kane energy 2|p|²/m is 0.10 eV, as a mean over polarisations (0.15 across c and 0.00 along c). That is summed over the 2 transitions within about 0.03 eV of the lowest. The first transition at that point whose mean Kane energy is 1 eV or more lies 2.40 eV higher.", "Some polarisation reaches 1 per μm at 4.34 eV, and at 4.50 eV all of them do, a spread of 0.16 eV. By axis, it is first reached at 4.34 eV across c and 4.50 eV along c.", "Up to 11 eV, the mean ε₂, smoothed by 0.1 eV, has a peak of 7.2 at 7.7 eV."]}, "run_times": {"this_property": ["HSE06 single point with band energies (30 atoms, 36 k-points, bands at 3 k-points, spin-polarised): 2.5 min on 16 vCPUs (AMD EPYC).", "r²SCAN+U single point with independent-particle optics (30 atoms, 144 k-points, 248 bands, k·p interpolation between the k-points, spin-polarised): 81 s on 16 vCPUs (AMD EPYC).", "r²SCAN+U single point with independent-particle optics (30 atoms, 144 k-points, 1 k-point for the optics, 83 empty bands, spin-polarised): 64 s on 16 vCPUs (AMD EPYC).", "Together these used 78 vCPU-minutes."]}}